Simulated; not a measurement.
{"formula": "CsLiHgTe2", "space_group": "I-4m2", "property": "point defect", "of": {"defect": "La on Hg's site"}, "method": {"name": "HSE06 supercell at one k-point, with the atoms held where r²SCAN+rVV10 left them after a search in PBEsol, and corrected for its size", "program": "VASP 6.6.1, with our DFT code for the band gap and the permittivities, and pydefect 0.10.1 for the correction"}, "notes": ["Charges from +1 to −1 were calculated, in a supercell of 50 atoms whose images lie 10.7 Å apart. There, at one mean-value k-point, away from Γ, VASP relaxed eleven defect structures with PBEsol, and then, with r²SCAN+rVV10, the best at each charge that the defect held. A relaxation stops, often at its first step in the second functional, once it is predicted to gain under 4 meV more in the first or 8 meV in the second, and that gain is counted. One that runs out of steps may have up to 50 meV left. The size correction (after Kumagai and Oba) uses a static permittivity of 10.1 to 13.8 by axis.", "Only the nearest neighbours are listed, so longer bonds may be left out.", "A shallow level's depth isn't the hybrid's own, since the model takes its mass and permittivity from the study in r²SCAN.", "The remaining notes are on the crystal's structure and ground state.", "Without spin–orbit coupling, a narrow gap in r²SCAN+rVV10 of a compound of Sb, Te, Hg or Tl can be too wide as well as too narrow.", "With spin–orbit coupling a gap in r²SCAN+rVV10 is usually too narrow, so it needn't be nearer the real one than the gap without."], "caution": "Some of these results are doubtful; see the notes after them.", "structure": {"cell": {"a": 4.621, "c": 15.528}, "sites": [["Cs", "2a", 0, 0, 0], ["Li", "2c", 0, 0.5, 0.25], ["Hg", "2d", 0, 0.5, 0.75], ["Te", "4e", 0, 0, 0.3593]], "relaxed_in": "r²SCAN+rVV10", "starting_structure": "a guess, made by putting other elements into another crystal's structure, and relaxing or resizing it with learned potentials"}, "values": {"host_band_gap_eV": 1.5, "stable_charges": [1, 0], "transition_levels": [{"charges": "+1/0", "above_valence_band_eV": 1.49, "below_conduction_band_eV": 0.01, "kind": "shallow donor"}]}, "ground_state": {"method": "r²SCAN+rVV10", "program": "our DFT code", "energy_above_hull_meV_per_atom": 0, "magnetic_order": "none"}, "notes_on_the_results": {"notes": ["VASP then ran HSE06 on two of the defect's structures and on the perfect cell, with the atoms held. Those are the states that were stable in r²SCAN or might become so, with any other spin that lay lowest in PBEsol but that neither of the two could hold, and the hybrid hasn't tested any other charge. The valence-band top is the perfect cell's highest level, moved by r²SCAN's step from its k-point to the true top, and the gap of 1.5 eV is HSE06's by our DFT code. These values leave out spin–orbit coupling, which narrows the ground state's gap by 0.22 eV.", "As the Fermi level rises through the gap, the defect's charge goes from +1 to 0. (+1/0) is shallow: no deeper state of its electron was found, and a hydrogen-like model with a calculated band mass of 0.17 free-electron masses binds it by roughly 0.015 eV. No negative state was found to be stable in the gap.", "Counting from the valence-band top, the study from r²SCAN+rVV10's energies, in the same gap, has (+1/0) shallow, about 0.015 eV from the conduction-band bottom by a hydrogen-like model.", "At a charge of +1, it has 4 Te at 3.01 Å and 4 Li at 3.48 Å, where Hg had 4 Te at 2.87 Å and 4 Li at 3.27 Å.", "Where La has a partly filled d or f shell, its levels are less sure, since its structures and spins come from semilocal functionals, and a hybrid too can misplace such a shell. At a charge of −1 the extra electrons spread widely from each of the search's usual starting structures that settled in PBEsol, whose conduction band lies too low. So four distorted starting structures were relaxed again at a k-point where that band lies 0.32 eV higher. None gave a settled structure with those electrons localised in the gap. A DX centre isn't ruled out.", "The remaining notes are on the crystal's structure and ground state.", "Learned potentials relaxed some other structures of this formula and put them higher, and DFT didn't calculate them, so one may still be lower."], "on_the_method": {"known_error": "Twenty donors' levels were 0.13 eV from measured ones on average, but the eight deeper than 0.1 eV were 0.3 off and the worst 1.2."}}, "run_times": {"this_property": ["Our DFT code, r²SCAN single point, 2 runs (5 atoms): 5 s (75 k-points) and 7 s (243 k-points) on 4 vCPUs (Intel Xeon).", "Our DFT code, r²SCAN single point with band energies, 3 runs (5 atoms): from 9 s (75 k-points, bands at 3 k-points) to 16 s (75 k-points, bands at 54 k-points) on 4 vCPUs (Intel Xeon), summing to 36 s.", "Our DFT code, HSE06 single point (5 atoms, 147 k-points): 51 s on 16 vCPUs (Intel Xeon).", "Our DFT code, r²SCAN DFPT Γ-point phonons, permittivity and Born charges with their ground state (5 atoms, 147 k-points, 588-point k-mesh for the density and further k-points of its own for the field's response): 61 s on 16 vCPUs (Intel Xeon).", "pydefect, finite-size charge corrections, 16 runs: 2 to 4 s each on 4 vCPUs (AMD EPYC), summing to 43 s.", "Its runs, timed or not, include those on the perfect crystal, and the semilocal search for the defect's structures."]}}